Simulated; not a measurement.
{"material": "amorphous Hf₅₅Y₄₀Ba₅ oxide", "family": "amorphous high-κ oxides", "design": {"base": "Hf", "second": "Y", "second_percent": 40, "third": "Ba", "third_percent": 5, "fourth": null, "fourth_percent": 0, "nitrogen": 0}, "nominal_atomic_percent": {"Ba": 1.82, "Hf": 20.0, "O": 63.64, "Y": 14.55}, "method": "One cell of this glass, which learned potentials quenched from the melt and DFT then relaxed. One cell's values scatter about the glass's. Springs kept the hot anions from pairing. So fast a quench leaves more disorder than a real glass has, and the composition may really crystallise or unmix. VASP then calculated the cells in r²SCAN+rVV10 at one k-point, without spin. A cell counts as relaxed if no force is over 0.15 eV/Å. A learned potential proposes how the ions follow a strain or a field, and directions in which it slides are pinned. That can leave one cell's modulus a fifth too high. The moduli are Voigt's averages, an upper bound. Neighbours are counted within 1.32 times the cation's usual distance to its three nearest anions, and their means are over the cations. The mean bond length averages each kind of bond's median. The formation energy is from the elements' crystals and molecules, whose runs had their own cutoff and k-meshes, with no correction. The electrons' responses are plain r²SCAN's. The spectrum is of independent electrons on a finer mesh, with the empty bands raised by HSE06's shift. Tauc's line is fitted where α is 30,000 to 200,000 per cm, and no gap is given where it ends well below the cells' lowest transitions. The index is at 633 nm, from ε∞ in a finite field, with that spectrum's dispersion.", "check_against_measurements": {"summary": "Against measurements on dense films and bulk glasses of oxides and oxynitrides, this method's mean error, and its root-mean-square error in a change, were: density 1% low and 5% (45 cases); Young's modulus 18% low and 21% (29 cases); index 1% high and 3% (34 cases); dielectric constant κ 3% low and 37% (76 cases); Tauc gap 13% low and 23% (31 cases, and 1 with no value). Over amorphous materials of all sorts, they were 1% high and 2% for 50 bond lengths, and 1% high and 13% for 53 coordination numbers. No formation energy or thermal conductivity was compared.", "properties": {"density": {"bar": "met", "least_change_taken_as_resolved": "12%"}, "Young's modulus": {"bar": "missed, with an error in a change of 21% (23% among films), against a bar of 11% and 64% for predicting no change", "least_change_taken_as_resolved": "26%"}, "refractive index": {"bar": "missed, with an error in a change of 4.1% among films, against a bar of 3.5% and 19% for predicting no change", "least_change_taken_as_resolved": "7%"}, "dielectric constant κ": {"bar": "missed, with an error in a change of 37% (45% among films), against a bar of 15% and 90% for predicting no change", "least_change_taken_as_resolved": "57%"}, "Tauc gap": {"bar": "missed, with an error in a change of 23%, against a bar of 9% and 39% for predicting no change", "least_change_taken_as_resolved": "26%"}, "mean bond length": {"bar": "missed, with an error in a change of 2.7% among films, against a bar of 2% and 22% for predicting no change", "least_change_taken_as_resolved": "4%"}, "mean coordination number": {"bar": "missed, with an error in a change of 13% (15% among films), against a bar of 10% and 69% for predicting no change", "least_change_taken_as_resolved": "17%"}}}, "atoms_in_the_cell": {"Ba": 1, "Hf": 20, "O": 65, "Y": 16}, "density_g_per_cm3": 7.497, "youngs_modulus_gpa": 131.669, "mean_coordination": 6.351, "mean_bond_length_angstrom": 2.222, "formation_energy_ev_per_atom": -3.798, "static_dielectric_constant": 18.244, "refractive_index": 2.032, "tauc_gap_ev": 5.574, "bulk_modulus_gpa": 112.227, "shear_modulus_gpa": 50.469, "electronic_dielectric_constant": 4.012, "hse06_gap_between_levels_at_gamma_ev": 5.51, "failures": [], "structure_from_the_learned_potential": {"cubic_cell_side_angstrom": 11.117, "positions_angstrom": {"Ba": [[6.894, 9.7, 4.066]], "Hf": [[1.166, 2.155, 6.656], [6.103, 3.763, 1.81], [3.444, 2.083, 4.282], [7.611, 5.855, 7.847], [6.698, 3.132, 9.482], [3.042, 4.134, 1.203], [2.011, 6.766, 8.434], [10.499, 7.051, 3.917], [3.084, 1.452, 9.838], [10.966, 5.518, 6.642], [4.78, 0.508, 1.837], [9.901, 0.615, 4.409], [8.619, 1.633, 1.443], [9.892, 9.662, 1.559], [10.671, 0.349, 9.444], [4.457, 7.78, 6.138], [4.605, 7.895, 2.097], [6.525, 2.33, 4.783], [7.17, 8.801, 7.644], [1.546, 7.058, 1.224]], "O": [[4.752, 8.277, 11.061], [9.297, 5.96, 10.835], [4.297, 5.655, 5.876], [9.679, 9.877, 8.945], [7.234, 1.858, 8.114], [1.8, 6.234, 6.512], [4.507, 9.811, 2.773], [8.809, 11.037, 2.761], [2.528, 3.43, 5.634], [2.345, 7.161, 10.48], [2.725, 0.805, 2.762], [8.851, 7.527, 7.945], [5.134, 3.742, 3.803], [5.004, 7.456, 4.097], [3.177, 5.191, 8.865], [5.225, 1.033, 3.806], [7.517, 2.634, 2.893], [5.882, 4.754, 8.522], [6.726, 5.51, 2.469], [0.277, 5.138, 4.61], [1.112, 5.033, 1.033], [2.907, 8.838, 5.42], [9.915, 2.088, 9.102], [6.557, 7.036, 6.449], [3.95, 0.056, 0.072], [10.47, 7.394, 5.818], [6.994, 3.903, 5.892], [2.27, 3.541, 3.014], [9.893, 0.304, 0.361], [3.533, 10.885, 8.6], [6.692, 7.282, 9.169], [8.624, 8.74, 0.213], [2.173, 2.678, 0.085], [1.203, 7.412, 3.303], [11.086, 10.262, 5.042], [8.108, 1.215, 5.307], [10.569, 2.094, 5.57], [9.604, 5.663, 2.786], [0.087, 6.057, 8.718], [6.684, 0.294, 1.138], [6.626, 10.19, 8.952], [0.482, 10.389, 2.287], [7.272, 2.903, 0.299], [2.439, 2.387, 8.2], [10.023, 3.038, 0.794], [4.876, 2.21, 9.24], [1.372, 0.197, 10.416], [4.906, 2.02, 6.102], [6.545, 8.2, 1.799], [8.297, 9.712, 6.296], [3.799, 7.816, 8.094], [3.324, 6.1, 2.145], [8.365, 4.225, 8.902], [10.489, 1.833, 2.886], [0.062, 3.695, 7.454], [5.513, 9.519, 6.528], [0.009, 8.205, 0.654], [4.454, 2.549, 1.576], [2.689, 8.716, 1.522], [0.524, 0.35, 7.594], [9.247, 8.308, 2.959], [2.375, 0.793, 5.476], [4.897, 4.76, 0.358], [9.02, 5.142, 6.545], [1.154, 8.732, 8.374]], "Y": [[8.25, 6.766, 1.448], [4.043, 3.872, 7.362], [2.518, 5.46, 4.474], [2.176, 9.823, 3.523], [8.964, 2.835, 7.04], [4.799, 6.37, 9.836], [10.954, 4.009, 2.646], [10.033, 7.754, 9.822], [2.896, 9.363, 10.374], [2.264, 10.165, 7.025], [5.515, 0.495, 7.715], [0.946, 1.162, 1.358], [6.196, 5.57, 4.652], [10.279, 9.275, 6.873], [10.324, 4.194, 10.025], [6.619, 9.508, 11.018]]}}, "structure_relaxed_by_dft": {"cubic_cell_side_angstrom": 11.097, "positions_angstrom": {"Ba": [[6.854, 9.689, 4.061]], "Hf": [[1.168, 2.15, 6.627], [6.096, 3.751, 1.809], [3.438, 2.081, 4.262], [7.598, 5.828, 7.786], [6.691, 3.15, 9.474], [3.036, 4.129, 1.191], [2.008, 6.751, 8.429], [10.491, 7.022, 3.923], [3.081, 1.454, 9.816], [10.964, 5.489, 6.632], [4.761, 0.507, 1.834], [9.862, 0.598, 4.421], [8.607, 1.624, 1.46], [9.87, 9.635, 1.563], [10.628, 0.336, 9.427], [4.446, 7.769, 6.133], [4.588, 7.888, 2.084], [6.503, 2.349, 4.787], [7.17, 8.788, 7.631], [1.545, 7.045, 1.221]], "O": [[4.748, 8.263, 11.047], [9.285, 5.932, 10.826], [4.3, 5.646, 5.877], [9.633, 9.841, 8.921], [7.214, 1.868, 8.11], [1.816, 6.211, 6.506], [4.499, 9.801, 2.772], [8.78, 10.997, 2.771], [2.518, 3.429, 5.615], [2.362, 7.132, 10.465], [2.718, 0.811, 2.741], [8.841, 7.492, 7.907], [5.127, 3.741, 3.796], [4.958, 7.436, 4.086], [3.167, 5.166, 8.863], [5.223, 1.045, 3.795], [7.509, 2.633, 2.906], [5.874, 4.761, 8.506], [6.708, 5.506, 2.459], [0.292, 5.128, 4.604], [1.097, 5.029, 1.041], [2.892, 8.819, 5.421], [9.87, 2.071, 9.097], [6.554, 7.047, 6.398], [3.947, 0.06, 0.064], [10.48, 7.369, 5.825], [6.949, 3.922, 5.924], [2.263, 3.535, 3.001], [9.866, 0.291, 0.363], [3.535, 10.872, 8.584], [6.687, 7.285, 9.124], [8.609, 8.716, 0.216], [2.159, 2.685, 0.069], [1.212, 7.385, 3.296], [11.085, 10.237, 5.024], [8.081, 1.226, 5.324], [10.558, 2.101, 5.53], [9.571, 5.638, 2.804], [0.089, 6.042, 8.696], [6.675, 0.301, 1.146], [6.622, 10.183, 8.938], [0.48, 10.373, 2.275], [7.283, 2.902, 0.307], [2.441, 2.371, 8.167], [10.057, 2.998, 0.787], [4.867, 2.229, 9.239], [1.36, 0.202, 10.385], [4.883, 2.017, 6.09], [6.534, 8.198, 1.807], [8.304, 9.694, 6.263], [3.799, 7.799, 8.088], [3.328, 6.088, 2.114], [8.357, 4.232, 8.874], [10.426, 1.812, 2.885], [0.049, 3.664, 7.469], [5.502, 9.511, 6.526], [0.015, 8.197, 0.64], [4.434, 2.549, 1.593], [2.681, 8.709, 1.516], [0.5, 0.349, 7.572], [9.238, 8.283, 2.972], [2.367, 0.785, 5.452], [4.908, 4.736, 0.342], [9.016, 5.126, 6.486], [1.163, 8.722, 8.386]], "Y": [[8.237, 6.752, 1.452], [4.047, 3.864, 7.347], [2.529, 5.466, 4.465], [2.163, 9.824, 3.529], [8.941, 2.828, 7.025], [4.794, 6.362, 9.816], [10.925, 3.989, 2.66], [10.002, 7.729, 9.8], [2.882, 9.351, 10.351], [2.263, 10.161, 7.013], [5.514, 0.5, 7.704], [0.916, 1.169, 1.338], [6.182, 5.579, 4.629], [10.279, 9.247, 6.86], [10.328, 4.17, 10.002], [6.607, 9.498, 10.995]]}}, "run_times": ["melt and quench on the learned potential PET-MAD-S 1.6 (with VASP's single points, to correct its pressure), 6 runs (96 to 102 atoms): 6,991 to 13,903 s each on 4 vCPUs (AMD EPYC).", "r²SCAN+rVV10 relaxation in VASP, 6 runs (96 to 102 atoms): 314 to 1,341 s each on 16 vCPUs (AMD EPYC, Intel Xeon).", "r²SCAN response to a field in VASP, 4 runs (96 to 102 atoms): 1,652 to 3,046 s each on 16 vCPUs (AMD EPYC).", "r²SCAN+rVV10 force constants in VASP, 4 runs (96 to 102 atoms): 759 to 1,175 s each on 16 vCPUs (AMD EPYC).", "r²SCAN+rVV10 elastic constants in VASP, 6 runs (96 to 102 atoms): 812 to 1,755 s each on 16 vCPUs (AMD EPYC, Intel Xeon).", "HSE06 levels in VASP, 4 runs (96 to 102 atoms): 264 to 490 s each on 16 vCPUs (AMD EPYC, Intel Xeon).", "r²SCAN optical spectrum in VASP, 4 runs (96 to 102 atoms): 691 to 968 s each on 16 vCPUs (AMD EPYC, Intel Xeon)."]}